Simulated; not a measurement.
{"material": "amorphous Hf₀.₉B₀.₁O₁.₉₅ on monolayer MoS₂", "family": "amorphous insulators on monolayer channels", "design": {"channel": "MoS2", "host": "Hf", "guest": "B", "share": 0.1, "nitrogen": 0}, "what": "band alignment of amorphous Hf₀.₉B₀.₁O₁.₉₅ and monolayer MoS₂, as the mean of 15 stacks", "method": "A stack is periodic, with one perfect trigonal prismatic sheet of 12 formula units between the two faces of a film of the insulator. The film was melted and quenched alone by the learned potential PET-MAD, with every mass set to 25 u, and four hydrogens on each face, which extra anions balance (two H₂O in an oxide). Restraints kept it within 21 Å, the anions apart, and each hydrogen on an anion near its face. That potential, with D3's dispersion, laid the sheet on the film and set the stack's height. Then r²SCAN+rVV10 relaxed its atoms for up to about eight steps at Γ, and r²SCAN at one other k-point lined up the sheet and the film's middle by the potentials at their atoms. The insulator's edges are medians over 6 cells of the glass alone, which PET-MAD quenched and r²SCAN relaxed. They are from PBE0 with 1/ε∞ of exact exchange, in one snapshot of PET-MAD's zero-point and 300 K vibrations. The sheet is cut from the 2H crystal, as r²SCAN+rVV10 relaxes that. Its edges are the free sheet's in HSE06, each moved as spin–orbit coupling moves r²SCAN's. The code is our DFT code, but for the crystal, the spin–orbit shifts and the glass's ε∞, which are VASP's. The optical permittivity is from r²SCAN in VASP.", "check_against_measurements": {"summary": "This method failed its check, against 20 barriers for holes by photoemission on MoS₂ and WS₂ of one or more layers. A change of insulator was 1.31 eV off (root mean square), where 0.5 was allowed and predicting no change gives 1.28. The values were 1.0 eV off, and the worst, one each of TiO₂ and ZnO, 2.5 eV. Three changes of channel on silica were 0.95 eV off, against 0.57. Six conduction edges by internal photoemission were from 0.4 eV too low to 1.4 eV too high. These figures are from before hydrogen was tethered to the anions in the melt. The channel's gap, which the barrier for electrons subtracts, is unchecked, as are the density, the permittivity and the bonds.", "properties": {}}, "caveats": ["The barriers rest on the dipoles of the film's faces, which the potential and the assumed amount of hydrogen set, and the standard errors leave that out. The potential feels no long-range field, and nothing keeps a film unpolarised. So a stack's barriers are for the film's middle, between faces whose own can differ by 2 eV. An insulator that is grown on a sheet may meet it quite differently, and its screening of the sheet's gap isn't included.", "A stack has a gap if r²SCAN gives it over 0.3 eV at its one k-point. The others are averaged in, and the mean is unsound if they are the majority.", "By our own rule, a cell is partly crystallised if its cations' strongest Bragg peak is over half a perfect crystal's. Glassy ones have 0.15 to 0.4 of it, and some lie between.", "The hybrid's gaps of these glasses can miss those of real films by about 2 eV either way. Silica's is 9.9 eV against a measured 8.9 (Afanas'ev and Stesmans, 2000).", "The quick quench leaves defects in some films, such as molecules of water, or silicon with under four anions."], "against_photoemission": "This very pair wasn't compared. In the check's HfO₂ on multilayer MoS₂, the barrier for holes is 0.19 eV above the median of 2 series of measurements (whose values span 0.2 eV). This design may miss by another amount.", "percent_of_stacks_with_a_gap": 100.0, "channel_gap_ev": 2.088, "values": {"electron_barrier_ev": 2.226, "hole_barrier_ev": 1.955, "insulator_gap_ev": 6.269, "density_g_cm3": 8.177, "optical_permittivity": 3.828}, "standard_errors_of_sampling": {"electron_barrier_ev": 0.088, "hole_barrier_ev": 0.095, "insulator_gap_ev": 0.069, "density_g_cm3": 0.143, "optical_permittivity": 0.072}, "standard_deviation_between_stacks_ev": 0.266, "with_the_glass_edges_from": {"r2scan": {"electron_barrier_ev": 1.634, "hole_barrier_ev": 0.925}, "hse06": {"electron_barrier_ev": 1.969, "hole_barrier_ev": 1.643}, "dielectric_dependent_pbe0_at_rest": {"electron_barrier_ev": 2.379, "hole_barrier_ev": 2.103}}, "partly_crystallised_but_counted_with_the_rest": {"stacks": "0 of 15", "cells_of_the_glass": "1 of 6"}, "estimate_for_four_sheets": {"how": "No such stack was calculated. Four free sheets' edges are placed by the potentials at their outermost sheet's atoms, in the monolayer's line-up. They are from a 6×6 k-mesh, which can widen the gap by about 0.1 eV.", "electron_barrier_ev": 2.234, "hole_barrier_ev": 2.495, "channel_gap_ev": 1.541}, "definitions": "The barrier for holes is the channel's valence edge less the insulator's, and that for electrons is the insulator's conduction edge less the channel's. By our own rule, the glass's valence edge passes over one filled level for every 20 anions, which in oxides usually puts it 0.2 to 0.7 eV under the highest, and with nitrogen can put it further. Its conduction edge passes over up to as many empty levels that are spread over fewer than ten atoms.", "run_times": ["r²SCAN and HSE06 on the channel in our DFT code, 2 runs (3 to 12 atoms): 8 to 30 s each on 16 vCPUs (AMD EPYC, Intel Xeon).", "melt, quench and vibrations of the glass with PET-MAD, 6 runs (103 atoms): 1,745 to 2,161 s each on 4 vCPUs (AMD EPYC).", "r²SCAN relaxation of the glass in our DFT code, 6 runs (103 atoms): 133 to 695 s each on 16 vCPUs (AMD EPYC, Intel Xeon).", "levels of the glass in our DFT code, once with HSE06 and twice with dielectric-dependent PBE0, 6 runs (103 atoms): 471 to 980 s each on 16 vCPUs (AMD EPYC).", "melt and quench of the film with PET-MAD, 16 runs (124 atoms): 748 to 2,413 s each on 4 vCPUs (AMD EPYC, Intel Xeon).", "relaxation of the sheet on the film with PET-MAD and D3, 16 runs (160 atoms): 231 to 644 s each on 4 vCPUs (AMD EPYC, Intel Xeon).", "r²SCAN+rVV10 relaxation of the stack in our DFT code, 15 runs (160 atoms): 90 to 228 s each on 16 vCPUs (AMD EPYC, Intel Xeon).", "r²SCAN+rVV10 relaxation of the stack in our DFT code, with no result as it stopped with an error, 2 runs: 203 s each on 16 vCPUs (Intel Xeon)."]}